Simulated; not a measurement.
{"formula": "Sr2PtO3", "space_group": "Immm", "property": "Seebeck coefficient against doping and temperature", "of": {"carriers": "holes"}, "method": {"name": "Boltzmann equation at a constant relaxation time, on r²SCAN's bands with spin–orbit coupling", "program": "The DFT code and BoltzTraP2 26.3.1", "known_error": "In our tests on 18 doped crystals with gaps under 1 eV in r²SCAN, it missed 76 measured coefficients by 24 μV/K in the median, and nine in ten by under 100."}, "notes": ["BoltzTraP2 interpolated the bands from 546 k-points that symmetry leaves distinct, and misses further points near the edges by about 1 meV.", "Each mass is that of one parabolic band with as many holes and the same conductivity or Seebeck coefficient. Those are of the holes alone, and count the undoped crystal's own among them.", "While one sign of carrier conducts, the coefficient depends on how the relaxation time changes with energy, and not on its length. The second set of values has scattering in proportion to the density of states, which in doped crystals missed measurements by more, nearly always falling short, and sometimes had the wrong sign.", "Doping only moves the Fermi level in the static crystal's bands, which is crude at 10²¹ per cm³. Phonon drag and polarons are left out, and whether the crystal can be so doped or so heated isn't calculated."], "caution": "Some of these results are doubtful; see the notes after them.", "structure": {"cell": {"a": 3.579, "b": 4.001, "c": 12.78}, "sites": [["Sr", "4i", 0, 0, 0.3532], ["Pt", "2a", 0, 0, 0], ["O", "2d", 0.5, 0, 0.5], ["O", "4i", 0, 0, 0.1611]], "relaxed_in": "r²SCAN", "starting_structure": "a calculated one, made by putting other elements into a structure from the Materials Project or the Crystallography Open Database and relaxing it with the learned potential PET-OMat"}, "values": {"net_doping_per_cm3": [1e+18, 1e+19, 1e+20, 1e+21], "seebeck_coefficient_microvolt_per_K": {"300 K": [731, 533, 335, 138], "600 K": [-132, 512, 377, 175], "900 K": [-242, -137, 328, 194]}, "seebeck_coefficient_with_scattering_by_density_of_states_microvolt_per_K": {"300 K": [724, 526, 333, 164], "600 K": [-427, 433, 403, 205], "900 K": [-374, -320, 260, 217]}, "seebeck_coefficient_by_axis_microvolt_per_K": {"a": {"300 K": [657, 459, 260, 51], "600 K": [-143, 442, 298, 91], "900 K": [-308, -228, 243, 131]}, "b": {"300 K": [734, 536, 338, 140], "600 K": [-132, 514, 378, 176], "900 K": [-241, -135, 329, 194]}, "c": {"300 K": [627, 428, 233, 67], "600 K": [16, 483, 328, 153], "900 K": [-18, 106, 406, 275]}}, "conductivity_over_relaxation_time_1e18_per_ohm_m_s": {"300 K": [0.019, 0.19, 1.9, 19], "600 K": [0.08, 0.19, 1.8, 18], "900 K": [1.1, 0.97, 1.9, 17]}, "conductivity_over_relaxation_time_by_axis_1e18_per_ohm_m_s": {"a": {"300 K": [0.0021, 0.021, 0.2, 1.2], "600 K": [0.0044, 0.011, 0.1, 0.7], "900 K": [0.057, 0.048, 0.076, 0.52]}, "b": {"300 K": [0.056, 0.56, 5.6, 54], "600 K": [0.24, 0.56, 5.3, 52], "900 K": [3.2, 2.9, 5.5, 50]}, "c": {"300 K": [9.6e-05, 0.00095, 0.0085, 0.041], "600 K": [0.00017, 0.00049, 0.0045, 0.034], "900 K": [0.0016, 0.0016, 0.0043, 0.038]}}, "undoped_seebeck_coefficient_microvolt_per_K": {"600 K": -346, "900 K": -252}, "undoped_seebeck_coefficient_with_scattering_by_density_of_states_microvolt_per_K": {"600 K": -532, "900 K": -378}, "undoped_seebeck_coefficient_by_axis_microvolt_per_K": {"a": {"600 K": -353, "900 K": -315}, "b": {"600 K": -346, "900 K": -252}, "c": {"600 K": -198, "900 K": -32}}, "undoped_conductivity_over_relaxation_time_1e18_per_ohm_m_s": {"600 K": 0.094, "900 K": 1.1}, "undoped_conductivity_over_relaxation_time_by_axis_1e18_per_ohm_m_s": {"a": {"600 K": 0.0051, "900 K": 0.058}, "b": {"600 K": 0.28, "900 K": 3.3}, "c": {"600 K": 0.00019, "900 K": 0.0016}}, "undoped_carriers_of_each_sign_per_cm3": {"600 K": 1.2e+18, "900 K": 1.4e+19}, "fermi_level_below_the_valence_band_top_eV": {"300 K": [-0.16, -0.1, -0.04, 0.04], "600 K": [-0.33, -0.24, -0.12, 0.02], "900 K": [-0.37, -0.34, -0.21, -0.01]}, "conductivity_mass_in_electron_masses": {"300 K": [1.5, 1.5, 1.5, 1.5], "600 K": [1.6, 1.6, 1.6, 1.6], "900 K": [1.6, 1.6, 1.6, 1.7]}, "seebeck_mass_in_electron_masses": {"300 K": [6.3, 6.3, 6.2, 5.4], "600 K": [4.4, 4.4, 4.4, 3.8], "900 K": [3.4, 3.4, 3.4, 3.1]}, "highest_power_factor_over_relaxation_time_1e10_W_per_m_K2_s": {"300 K": 37, "600 K": 54, "900 K": 63}, "doping_at_that_power_factor_per_cm3": {"300 K": 6e+20, "600 K": 9e+20, "900 K": 1e+21}, "seebeck_coefficient_at_that_power_factor_microvolt_per_K": {"300 K": 177, "600 K": 185, "900 K": 194}, "gap_of_these_bands_eV": 0.65}, "ground_state": {"method": "r²SCAN", "program": "dft", "energy_above_hull_meV_per_atom": 22, "magnetic_order": "none"}, "notes_on_the_results": {"notes": ["The undoped crystal's own electrons and holes change the coefficient by 10 μV/K or more up to 10¹⁹ per cm³ at 600 K and up to 10²⁰ at 900 K, and the second set's often at heavier doping and lower temperature too. Those values, of which some even have their sign reversed, hang on the gap, and on giving electrons and holes the same relaxation time. r²SCAN usually makes a gap too narrow. HSE06 gives these bands a gap of 1.98 eV.", "The bands have a gap of 0.65 eV, against a gap of 0.72 eV without spin–orbit coupling.", "Within 0.3 eV of their top, the valence bands have maxima at the zone-boundary point k = (0.5, 0.5, 0) (one valley) and at the zone-boundary point k = (0, 0.5, 0.5) (one valley, 0.01 eV lower). Here k is in the reciprocal axes of the conventional cell. Valleys with a barrier of under 15 meV between them count as one.", "The undoped values hang on the gap, and the coefficient above all on the assumption that electrons and holes have the same relaxation time. At 300 K the gap is too wide for the sums to give them.", "The values without an axis are for grains of all orientations side by side. It can conduct under 5% as well along a and along c as it does at best, so the coefficient there is of little use, and a few carriers of the other sign can set it.", "The highest power factor is sought among the dopings of 10¹⁷ to 10²¹ per cm³ that give the coefficient the carriers' own sign, and leave the Fermi level within 0.5 eV of the gap. At 900 K it is still rising at one of those limits.", "The remaining notes are on the crystal's structure and ground state.", "The crystal's relaxation began in space group Imm2 with 6 atoms in the primitive cell, and ended within 0.03 Å of the higher symmetry of space group Immm.", "In our tests on compounds of Rh, Ir, Pd, Pt or Au with oxygen or a halogen, so narrow a gap in r²SCAN was typically 45 to 65% narrower than HSE06's, which may itself be too wide."]}, "run_times": {"this_property": ["r²SCAN+SOC single point with band energies, 3 runs (6 atoms, 240 k-points): from 10 s (bands at 80 k-points) to 20 s (bands at 248 k-points) on 16 vCPUs (AMD EPYC), summing to 45 s.", "BoltzTraP2, band interpolation and Boltzmann transport (6 atoms, 4 bands, 546 irreducible k-points): 8 s on 4 vCPUs (AMD EPYC).", "BoltzTraP2, band interpolation and search for valleys (6 atoms, 4 bands, 546 irreducible k-points): 6 s on 4 vCPUs (AMD EPYC).", "Together these used 13 vCPU-minutes."]}}